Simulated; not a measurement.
{"formula": "KInGe", "space_group": "P4/nmm", "property": "optical response and colour of a metal", "method": {"name": "r²SCAN", "program": "dft", "known_error": "In our tests on 21 metals, its reflectance near 633 nm missed the measured one by 4 percentage points in the median, but by 19 to 28 in copper, TiN and AuAl₂, and in an earlier test by 38 in VN."}, "notes": ["The spectrum is that of independent particles, without local fields or spin–orbit coupling. The free electrons' damping isn't calculated, but taken as 0.1 eV. The transitions between bands are smeared by 0.1 eV, and their lifetimes, which would smooth peaks and dips, are left out.", "A reflectance is a flat surface's at normal incidence, and the colour is that of its mirror reflection in daylight. They and ε are means over polarisations. The film is free-standing and has that mean ε, and the sunlight is AM1.5G. The sphere is far smaller than the wavelength, and a value for a range is a mean over photon energy. The dip is the lowest clear local minimum from 390 to 750 nm, and its place is only rough.", "The lowest plasmon is taken as the first energy at which ε₁ rises through zero with an ε₂ under 2, or under 5 if that zero is sharp. The strongest peak of energy loss can lie far higher. Over 8 eV ε₁ often grazes zero, so the plasmon can be many eV wide, and another zero could have counted. Its energy hasn't been tested against measurement."], "structure": {"origin_choice": 2, "cell": {"a": 4.612, "c": 8.24}, "sites": [["K", "2c", 0.25, 0.25, 0.3473], ["In", "2a", 0.75, 0.25, 0], ["Ge", "2c", 0.25, 0.25, 0.7939]], "relaxed_in": "r²SCAN", "starting_structure": "a calculated one from the Alexandria database"}, "values": {"unscreened_plasma_energy_of_free_electrons_eV": 3.05, "least_unscreened_plasma_energy_over_polarisations_eV": 0.34, "polarisation_of_plasmon_and_onset": "across c", "lowest_plasmon_eV": 10.86, "interband_onset_eV": null, "reflectance_percent": {"450 nm": 40, "550 nm": 49, "633 nm": 53, "650 nm": 53}, "permittivity_at_633_nm": {"ε1": 5.5, "ε2": 22}, "dip_in_reflectance": {"wavelength_nm": 440, "reflectance_percent": 39}, "interband_ε2": {"0.5 eV": 2.4, "0.75 eV": 2.7, "1 eV": 3.9, "1.25 eV": 3.4, "1.5 eV": 5.4, "2 eV": 20, "3 eV": 14, "5 eV": 4.1}, "colour_CIELAB": {"L*": 76, "a*": -1, "b*": 8, "C*": 8}, "sunlight_absorbed_by_an_opaque_piece_percent": 55, "daylight_through_a_10_nm_film_percent": 27, "width_of_hyperbolic_range_eV": 0.48, "absorption_of_a_small_sphere_in_water_um2_per_um3": {"400 to 700 nm": 13, "700 to 1350 nm": 3.2}, "mean_interband_ε2_from_800_to_2500_nm": 3.5}, "ground_state": {"method": "r²SCAN", "program": "dft", "energy_above_hull_meV_per_atom": 16, "magnetic_order": "none"}, "notes_on_the_results": {"notes": ["The free electrons' plasma energy is 3.05 eV (3.7 across c and 0.3 along c). The plasmon is given for light polarised across c, where the crystal conducts best. That polarisation's ε₁ first rises through zero at 0.91 eV, but with an ε₂ of 5.9 that is too damped to count as a plasmon. The lowest zero that is sharp, or has little loss, is the plasmon at 10.86 eV.", "Up to 8 eV, the mean ε₂ of the transitions between bands has local peaks of 25 at 1.9 eV and 19 at 3.2 eV. For light polarised across c, the ε₂ of the transitions between bands is already over 1 at 0.3 eV, the lowest energy that is looked at, so no onset is given. A clear window, in which it stays under 1 just above the plasmon, is looked for only where the plasmon lies under 5 eV.", "At 633 nm, by axis, ε is −0.36 + 29i across c and 17 + 8.1i along c. Depending on the polarisation, it reflects 60% across c and 40% along c, a contrast of 19 points by the unrounded values.", "Between 0.5 and 5 eV, a small sphere of it in water absorbs with its most prominent peak at 0.85 eV, where its cross-section for each volume is 10 μm² per μm³ and ε is −2.8 + 6.0i for the polarisation that absorbs most. By 5 eV that cross-section has risen further, to 83. The sphere's plasmon needs ε₁ near −3.5 and a small ε₂.", "From 0.3 eV, the lowest energy that is looked at, to 0.78 eV the crystal is hyperbolic: ε₁ is negative for one polarisation and positive for another, and in both larger in size than ε₂. The loss matters least at 0.44 eV, where ε is −58 + 19i across c and 13 + 1.4i along c. Its upper end is set by the negative ε₁, and just beyond it ε is −6.2 + 6.3i across c."]}, "run_times": {"this_property": ["r²SCAN single point with independent-particle optics (6 atoms, 384 k-points, 192-point k-mesh for the optics, 85 bands, k·p interpolation between the k-points): 73 s on 4 vCPUs (Intel Xeon)."]}}